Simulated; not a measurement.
{"formula": "NdPdSn", "space_group": "Pnma", "property": "Mössbauer parameters", "of": {"nucleus": "119Sn"}, "method": {"name": "r²SCAN", "program": "our DFT code", "known_error": "In our tests its isomer shifts missed 27 measured ones by 0.12 mm/s on average, and its splittings were typically a quarter off, and too large for tin(II)."}, "notes": ["The parameters are for atoms at rest. Velocities are for the γ ray of 23.87 keV. The splitting has the sign of eQVzz, for the excited level's tabulated quadrupole moment Q of −132 mb (Stone, IAEA, INDC(NDS)-0833, 2021).", "The isomer shift is against CaSnO₃ or SnO₂, from the density at the nucleus by a straight line that is fitted to the measured shifts of 27 sites. How well it ranks similar crystals hasn't been tested. Any hyperfine field from the 4f moments of Nd is left out.", "Spin–orbit coupling is left out, which can move the gradients at and beside Sn. In our tests it moved some heavy elements' by next to nothing, and Bi's in Bi₂Se₃ by over half.", "The remaining notes are on the crystal's structure and ground state.", "Nd is calculated as trivalent, with its 4f electrons held in the core, so their moment and levels are left out. Its PAW file is pslibrary's, regenerated with an added f projector that was set by agreement with VASP.", "The ground state's values with spin–orbit coupling are our DFT code's without it, plus the changes that VASP finds in r²SCAN, since our DFT code can't add it with our PAW files that hold 4f electrons in the core."], "values": {"sites": {"Sn": {"isomer_shift_mm_per_s": 1.74, "quadrupole_splitting_mm_per_s": -0.82, "Vzz_1e21_V_per_m2": 9.95, "asymmetry": 0.06, "Vzz_axis": "at 82° to its shortest bond (to Pd)"}}}, "structure": {"cell": {"a": 7.511, "b": 4.703, "c": 7.987}, "sites": [["Nd", "4c", 0.0119, 0.25, 0.2034], ["Pd", "4c", 0.3015, 0.25, 0.9163], ["Sn", "4c", 0.19, 0.25, 0.588]], "relaxed_in": "r²SCAN", "starting_structure": "a calculated one from the Materials Project"}, "ground_state": {"method": "r²SCAN", "program": "our DFT code", "energy_above_hull_meV_per_atom": 0, "magnetic_order_without_4f_moments": "none"}, "notes_on_the_results": {"notes": ["By Löwdin's projections, Sn's valence shell holds 1.37 s and 3.09 p electrons, of which the p orbital along the axis of Vzz holds 0.98 electrons, and the two across it 1.06 each on average. These counts move charge from anions to cations, so they compare only between sites with like neighbours, and to about 0.03 electron. In our tests an imbalance of under 0.2 electron followed the gradient poorly. In a few test crystals an s electron was worth about +3.6 mm/s of shift, and a p electron −0.4."]}, "run_times": {"this_property": ["Our DFT code, r²SCAN single point with electric field gradients, 2 runs (12 atoms): 22 s (320 k-points) and 35 s (686 k-points) on 16 vCPUs (Intel Xeon).", "Our DFT code, r²SCAN single point (12 atoms, 320 k-points): 21 s on 16 vCPUs (Intel Xeon).", "Together these used 21 vCPU-minutes."]}}